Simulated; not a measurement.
{"formula": "YIrO5", "space_group": "C2/c", "property": "surface energy and work function", "of": {"face": "(0 0 1)", "terminations": ["YO, with O at 0.92 Å beneath it as cut", "O, with O at 0.54 Å and Ir at 0.76 Å beneath it as cut"]}, "method": {"name": "r²SCAN on a slab", "program": "dft", "known_error": "In our r²SCAN tests, work functions were 0.2 eV too low on average and up to 0.7 (37 faces of 16 crystals), and five elements' mean surface energies within 21% of measurement; compounds' are untested."}, "notes": ["The surface stress is rough: in our test on one face of a metal, it went from 0.8 to 1.9 N/m with the mesh and the thickness.", "The cut breaks 10.4 Y–O (2.22 to 2.38 Å) and 3.5 Ir–O (1.95 Å) bonds per nm², for the two new faces together.", "The slab's two sides differ, so its energy and stress are their means, and any pair of numbers is in the order of the terminations.", "The slab is bare and stoichiometric. A learned potential (PET-OMat) chose its cut and starting positions, from which r²SCAN relaxed it, with its middle held. A reconstruction may have been missed, and no other thickness was tried.", "The values leave out spin–orbit coupling."], "caution": "Some of these results are doubtful; see the notes after them.", "values": {"mean_surface_energy_J_per_m2": 0.97, "work_function_eV": [4.01, 6.66], "mean_tensile_surface_stress_averaged_over_directions_N_per_m": -0.3, "outer_atoms_move_out_from_slab_middle_A": [{"Y": -0.48, "O": 0.01}, {"O": 0.64}]}, "structure": {"cell": {"a": 8.935, "b": 6.467, "c": 7.369, "beta": 114.21}, "sites": [["Y", "4e", 0, 0.4595, 0.25], ["Ir", "4a", 0, 0, 0], ["O", "4e", 0, 0.1008, 0.25], ["O", "8f", 0.0141, 0.2964, 0.9686], ["O", "8f", 0.2168, 0.0178, 0.6125]], "relaxed_in": "r²SCAN", "starting_structure": "a calculated one from the Alexandria database", "slab": {"atoms": 28, "thickness_A": 13.4, "surface_cell": {"a": 5.52, "b": 5.52, "gamma": 108.2}}}, "ground_state": {"method": "r²SCAN", "program": "dft", "energy_above_hull_meV_per_atom": 135, "magnetic_order": "none"}, "notes_on_the_results": {"notes": ["Relaxing moves O atoms by up to 1.4 Å, so the values are of a face that has rearranged, and may no longer end as it was cut.", "Another cut of this face gives 0.89 J/m².", "The remaining notes are on the crystal's structure and ground state.", "Spin–orbit coupling takes the ground state's density of states at the Fermi level from 0.43 to 0.32 per eV per atom."]}, "run_times": {"this_property": ["The learned potential PET-OMat, first guess at the structure, which DFT may not use (14 atoms): 8 s on 4 vCPUs (AMD EPYC).", "The learned potential PET-OMat, screening and relaxations of candidate slabs, 3 runs (at most 112 atoms): from 2.1 min (1 face) to 14 min (15 faces) on 16 vCPUs, summing to 20 min.", "r²SCAN relaxation in a fixed cell, 6 runs (cell with vacuum): from 32 s (28 atoms, 49 k-points, 6 steps) to 2.6 min (84 atoms, 20 k-points, 10 steps) on 16 vCPUs, summing to 11 min.", "r²SCAN single point, 2 runs: 2.8 min (14 atoms, 1,152 k-points) and 3.2 min (42 atoms, 72 k-points, cell with vacuum) on 4 vCPUs (Intel Xeon 6975P-C).", "r²SCAN single point, 8 runs: from 18 s (14 atoms, 10×10×10 k-mesh) to 3.4 min (84 atoms, 40 k-points, cell with vacuum) on 16 vCPUs, summing to 11 min.", "r²SCAN single point (14 atoms, 1,040 k-points): 4 s on one H100 GPU.", "Together these used 12 vCPU-hours and 4 s of an H100.", "These runs were for 6 cuts of its faces together."]}}